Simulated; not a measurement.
{"formula": "CaPd2AsP", "space_group": "I4/mmm", "property": "Bader charges", "method": {"name": "r²SCAN, with Bader's analysis of the density", "program": "our DFT code", "known_error": "In our tests on over 100 crystals, our DFT code's and VASP's mean charges of an element differed by 0.01 e in the median, and by about 0.3 e at most, in perchlorates, where our DFT code's match a calculation with all the electrons."}, "notes": ["Sites are numbered by element in the order of the structure's list, and are given only where an element's atoms differ by 0.05 e or more.", "A Bader charge is not an oxidation state: in a salt it's usually smaller, and in an alloy it also counts how the atoms share the space.", "Our own script averages the atoms' charges, and gives any maximum of the density on a bond between two like atoms of a non-metal or metalloid to those atoms.", "Electrons between the atoms, as in an electride, count as an atom's unless the density has a maximum there."], "structure": {"cell": {"a": 4.146, "c": 20.982}, "sites": [["Ca", "4e", 0, 0, 0.1157], ["Pd", "4c", 0, 0.5, 0], ["Pd", "4e", 0, 0, 0.3222], ["As", "4d", 0, 0.5, 0.25], ["P", "4e", 0, 0, 0.4334]], "relaxed_in": "r²SCAN", "starting_structure": "a calculated one, made by putting other elements into a structure from the Materials Project or the Crystallography Open Database and relaxing it with the learned potential PET-OMat"}, "values": {"mean_charges_e": {"Ca": 1.46, "Pd": -0.36, "As": -0.16, "P": -0.58}, "charges_of_unlike_sites_e": {"Pd1": -0.23, "Pd2": -0.49}, "mean_basin_volumes_Å3": {"Ca": 13.5, "Pd": 19.2, "As": 19.7, "P": 18.5}}, "ground_state": {"method": "r²SCAN", "program": "our DFT code", "energy_above_hull_meV_per_atom": 48, "magnetic_order": "none"}, "run_times": {"this_property": ["Our DFT code, r²SCAN single point with Bader charges (10 atoms, 576 k-points): 35 s on 4 vCPUs (Intel Xeon)."]}}